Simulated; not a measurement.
{"series": "Si between two crystals of W(110)", "what_changes": "its amount", "about": "These values are gathered from the members' own records, and the series may have further members that aren't given here. A pair of members is compared in the methods that have both. The methods disagree on it if two put it in opposite orders, each by more than any stated margin, and it's otherwise too close to tell if one is within that margin. Signs are counted likewise. A percentage is null where the mean size is within the margin. Agreement between methods doesn't show that they're right.", "quantities": [{"quantity": "the specific resistance at 300 K, in fΩ m²", "methods_and_checks": ["Landauer transmission at zero bias between perfect leads, by plane-wave DFT, with every method on one structure. The value is 1/G − (1/G₁ + 1/G₂)/2, where G₁ and G₂ are the ballistic conductances of the two leads alone. A join with foreign atoms is in the lowest form that was found with the conductors' faces free to rearrange, and not as a process would leave it. Leads of one conductor are aligned or twinned, so their clean join has no ordinary grain boundary and little or no resistance, whereas two conductors' has its own. Its values can differ twofold between nearly tied forms, or between repeats. This method missed its lab check. On sharp joins of 27 pairs of elemental metals, the main method differed from the resistances measured in cold, mostly sputtered multilayers by a factor of 1.8 on average, with 16 too high, and several off by over threefold. A magnet counted by a quarter of the sum of its two spins' resistances. Without the 4 pairs that mix most in those samples the mean factor was 1.6. Where two pairs' measurements differ by over 75%, it ordered them rightly 83% of the time. Through a layer of h-BN it was many orders of magnitude under the one measurement, whose transferred sheet may not have been in clean contact. We found no usable measurement for a conducting liner, a residue or a compound's join."], "members": [{"member": "about 3 Si atoms per nm²", "note": "It has 3.5 per nm². From the bottom up, the repeat's layers of atoms around the Si are 8 W / 7 W + 1 Si / 7 W + 1 Si / 8 W, with 2.2, 2.2 and 2.2 Å between their mean heights. The plane there that the fewest bonds between the leads' atoms cross has 78% as many as in the lower crystal, counting a bond as fading from 2.83 to 3.16 Å."}, {"member": "about 7.5 Si atoms per nm²", "note": "It has 7.0 per nm². From the bottom up, the repeat's layers of atoms around the Si are 8 W / 6 W + 2 Si / 6 W + 2 Si / 8 W, with 2.2, 2.2 and 2.2 Å between their mean heights. The plane there that the fewest bonds between the leads' atoms cross has 67% as many as in the lower crystal, counting a bond as fading from 2.83 to 3.16 Å. Other forms, in r²SCAN: 1.49 (0.03 J/m² higher)."}, {"member": "about 12 Si atoms per nm²", "note": "It has 12.3 per nm². From the bottom up, the repeat's layers of atoms around the Si are 8 W / 6 Si + 2 W / 7 W + 1 Si / 8 W, with 2.1, 2.1 and 2.2 Å between their mean heights. Those foreign atoms have 2 bonds to each other. The plane there that the fewest bonds between the leads' atoms cross has 30% as many as in the lower crystal, counting a bond as fading from 2.83 to 3.16 Å. Other forms, in r²SCAN: 2.06 (0.02 J/m² higher) and 1.75 (0.07 J/m² higher).", "r²SCAN": 1.76, "PBEsol": 1.63, "LAK": 1.93, "PBEsol+SOC": 1.9}]}, {"quantity": "the least work of separation that was found, with the foreign atoms free to take either face, in J/m²", "methods_and_checks": ["Plane-wave DFT, at 0 K, with the other methods as single points. A join with foreign atoms is in the lowest form that was found with the conductors' faces free to rearrange, and not as a process would leave it. Leads of one conductor are aligned or twinned, so their clean join has no ordinary grain boundary and little or no resistance, whereas two conductors' has its own. Its values can differ twofold between nearly tied forms, or between repeats. The work of separation is the least that was found for a cut at the join, with the foreign atoms free to take any place on either face, so a fast crack may need more. The leads' atoms only relax after each such move, though that can rebuild a face. None comes from or goes to the bulk on parting, so the faces keep any vacancies of the join. Works of adhesion missed our lab check, on 12 similar pairs, nearly all with Cu. Clean cells at 0 K differed from the measurements, most of which were made hot, by 99% of their size on average (10 too high)."], "members": [{"member": "about 3 Si atoms per nm²", "note": "It has 3.5 per nm². From the bottom up, the repeat's layers of atoms around the Si are 8 W / 7 W + 1 Si / 7 W + 1 Si / 8 W, with 2.2, 2.2 and 2.2 Å between their mean heights. The plane there that the fewest bonds between the leads' atoms cross has 78% as many as in the lower crystal, counting a bond as fading from 2.83 to 3.16 Å. On parting, 2 W of the leads moved by over 1 Å (up to 2.7), and the work includes whatever that rebuilding gains.", "r²SCAN": 6.07, "PBEsol": 6.21, "RPBE": 5.28}, {"member": "about 7.5 Si atoms per nm²", "note": "It has 7.0 per nm². From the bottom up, the repeat's layers of atoms around the Si are 8 W / 6 W + 2 Si / 6 W + 2 Si / 8 W, with 2.2, 2.2 and 2.2 Å between their mean heights. The plane there that the fewest bonds between the leads' atoms cross has 67% as many as in the lower crystal, counting a bond as fading from 2.83 to 3.16 Å. On parting, 3 W of the leads moved by over 1 Å (up to 2.6), and the work includes whatever that rebuilding gains."}, {"member": "about 12 Si atoms per nm²", "note": "It has 12.3 per nm². From the bottom up, the repeat's layers of atoms around the Si are 8 W / 6 Si + 2 W / 7 W + 1 Si / 8 W, with 2.1, 2.1 and 2.2 Å between their mean heights. Those foreign atoms have 2 bonds to each other. The plane there that the fewest bonds between the leads' atoms cross has 30% as many as in the lower crystal, counting a bond as fading from 2.83 to 3.16 Å.", "r²SCAN": 3.73, "PBEsol": 4.19, "RPBE": 3.23}]}]}